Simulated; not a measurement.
{"material": "amorphous Si₃₇B₂₇Al₂₄Zn₁₂ oxide", "family": "silicate glasses and oxynitrides", "design": {"base": "Si", "second": "B", "second_percent": 27, "third": "Zn", "third_percent": 12, "fourth": "Al", "fourth_percent": 24, "nitrogen": 0}, "nominal_atomic_percent": {"Al": 9.14, "B": 10.29, "O": 61.9, "Si": 14.1, "Zn": 4.57}, "method": "One cell of this glass, which learned potentials quenched from the melt and DFT then relaxed. One cell's values scatter about the glass's. Springs kept the hot anions from pairing. So fast a quench leaves more disorder than a real glass has, and the composition may really crystallise or unmix. VASP then calculated the cells in r²SCAN+rVV10 at one k-point, without spin. A cell counts as relaxed if no force is over 0.15 eV/Å. A learned potential proposes how the ions follow a strain or a field, and directions in which it slides are pinned. That can leave one cell's modulus a fifth too high. The moduli are Voigt's averages, an upper bound. Neighbours are counted within 1.32 times the cation's usual distance to its three nearest anions, and their means are over the cations. The mean bond length averages each kind of bond's median. The formation energy is from the elements' crystals and molecules, whose runs had their own cutoff and k-meshes, with no correction. The electrons' responses are plain r²SCAN's. The spectrum is of independent electrons on a finer mesh, with the empty bands raised by HSE06's shift. Tauc's line is fitted where α is 30,000 to 200,000 per cm, and no gap is given where it ends well below the cells' lowest transitions. The index is at 633 nm, from ε∞ in a finite field, with that spectrum's dispersion.", "check_against_measurements": {"summary": "Against measurements on dense films and bulk glasses of oxides and oxynitrides, this method's mean error, and its root-mean-square error in a change, were: density 1% low and 5% (45 cases); Young's modulus 18% low and 21% (29 cases); index 1% high and 3% (34 cases); dielectric constant κ 3% low and 37% (76 cases); Tauc gap 13% low and 23% (31 cases, and 1 with no value). Over amorphous materials of all sorts, they were 1% high and 2% for 50 bond lengths, and 1% high and 13% for 53 coordination numbers. No formation energy or thermal conductivity was compared.", "properties": {"density": {"bar": "met", "least_change_taken_as_resolved": "12%"}, "Young's modulus": {"bar": "missed, with an error in a change of 21% (23% among films), against a bar of 11% and 64% for predicting no change", "least_change_taken_as_resolved": "26%"}, "refractive index": {"bar": "missed, with an error in a change of 4.1% among films, against a bar of 3.5% and 19% for predicting no change", "least_change_taken_as_resolved": "7%"}, "dielectric constant κ": {"bar": "missed, with an error in a change of 37% (45% among films), against a bar of 15% and 90% for predicting no change", "least_change_taken_as_resolved": "57%"}, "Tauc gap": {"bar": "missed, with an error in a change of 23%, against a bar of 9% and 39% for predicting no change", "least_change_taken_as_resolved": "26%"}, "mean bond length": {"bar": "missed, with an error in a change of 2.7% among films, against a bar of 2% and 22% for predicting no change", "least_change_taken_as_resolved": "4%"}, "mean coordination number": {"bar": "missed, with an error in a change of 13% (15% among films), against a bar of 10% and 69% for predicting no change", "least_change_taken_as_resolved": "17%"}}}, "atoms_in_the_cell": {"Al": 8, "B": 10, "O": 60, "Si": 14, "Zn": 5}, "density_g_per_cm3": 2.74, "youngs_modulus_gpa": 68.683, "mean_coordination": 3.838, "mean_bond_length_angstrom": 1.66, "formation_energy_ev_per_atom": -2.737, "static_dielectric_constant": 5.72, "refractive_index": 1.571, "tauc_gap_ev": 5.592, "bulk_modulus_gpa": 49.704, "shear_modulus_gpa": 27.047, "electronic_dielectric_constant": 2.435, "hse06_gap_between_levels_at_gamma_ev": 5.067, "failures": [], "structure_from_the_learned_potential": {"cubic_cell_side_angstrom": 10.698, "positions_angstrom": {"Al": [[6.339, 5.107, 5.829], [1.788, 1.359, 1.895], [1.354, 10.578, 9.952], [1.554, 7.866, 3.91], [4.991, 1.922, 6.393], [4.179, 10.349, 0.495], [9.84, 1.779, 0.287], [4.131, 10.222, 4.779]], "B": [[6.625, 8.83, 8.807], [3.204, 7.42, 6.295], [2.585, 5.408, 2.846], [6.964, 3.941, 0.127], [2.293, 9.667, 2.599], [3.097, 5.286, 7.557], [4.276, 1.896, 2.929], [7.753, 6.886, 5.97], [10.06, 6.32, 8.036], [7.982, 10.695, 9.776]], "O": [[5.67, 4.403, 7.257], [8.39, 9.05, 2.514], [1.134, 9.011, 2.395], [9.94, 5.022, 8.341], [9.261, 0.845, 7.141], [4.53, 6.216, 0.247], [2.852, 4.777, 1.66], [4.509, 2.288, 8.103], [6.711, 1.566, 6.393], [4.116, 2.993, 5.329], [9.596, 1.925, 4.473], [2.442, 4.539, 6.632], [6.06, 5.081, 4.096], [5.853, 7.803, 9.237], [3.997, 0.431, 6.296], [3.135, 10.681, 9.803], [8.92, 0.268, 0.054], [9.678, 7.312, 8.936], [2.937, 4.904, 4.055], [2.251, 7.302, 5.424], [3.076, 2.305, 2.482], [5.669, 0.479, 0.881], [10.654, 8.143, 4.545], [1.387, 2.971, 4.844], [3.456, 6.598, 7.363], [2.017, 6.64, 2.731], [0.896, 0.85, 3.257], [10.524, 9.255, 7.002], [10.554, 6.664, 6.82], [7.521, 9.405, 9.664], [7.346, 2.603, 0.604], [4.463, 8.694, 0.627], [0.357, 9.201, 10.379], [9.529, 7.553, 0.875], [0.814, 0.653, 5.812], [8.479, 8.016, 5.932], [8.085, 6.359, 2.851], [5.893, 9.526, 4.866], [8.116, 3.757, 3.358], [2.821, 10.546, 1.675], [9.928, 2.82, 9.667], [6.446, 9.283, 7.51], [4.117, 8.527, 6.18], [6.587, 4.74, 1.402], [1.058, 0.451, 8.316], [4.609, 0.804, 3.659], [5.623, 3.797, 10.063], [8.169, 3.19, 7.784], [1.089, 6.642, 10.283], [8.035, 5.593, 5.989], [7.945, 4.573, 10.06], [6.793, 7.541, 0.975], [2.92, 9.321, 3.783], [7.461, 0.945, 8.942], [0.853, 1.127, 0.418], [9.813, 2.383, 1.898], [7.56, 1.201, 2.789], [3.539, 4.697, 8.731], [5.343, 2.624, 2.329], [6.308, 7.079, 6.02]], "Si": [[0.006, 0.143, 7.101], [8.814, 2.352, 3.125], [6.454, 1.685, 1.574], [5.747, 8.606, 6.229], [2.736, 3.815, 5.206], [4.908, 3.818, 8.582], [10.563, 7.62, 10.257], [8.988, 3.913, 8.995], [5.424, 7.526, 0.11], [7.877, 1.627, 7.514], [7.175, 4.994, 2.928], [8.162, 7.579, 1.787], [0.514, 1.644, 4.589], [10.141, 8.015, 6.033]], "Zn": [[3.19, 0.702, 8.015], [4.634, 4.412, 1.153], [7.215, 10.081, 3.6], [10.125, 9.516, 1.58], [2.626, 6.364, 0.495]]}}, "structure_relaxed_by_dft": {"cubic_cell_side_angstrom": 10.669, "positions_angstrom": {"Al": [[6.306, 5.103, 5.809], [1.782, 1.375, 1.896], [1.362, 10.551, 9.926], [1.546, 7.85, 3.872], [4.975, 1.908, 6.368], [4.177, 10.33, 0.489], [9.819, 1.787, 0.302], [4.119, 10.179, 4.759]], "B": [[6.616, 8.795, 8.801], [3.165, 7.411, 6.287], [2.573, 5.385, 2.822], [6.957, 3.946, 0.123], [2.281, 9.651, 2.572], [3.066, 5.274, 7.554], [4.278, 1.892, 2.941], [7.743, 6.855, 5.963], [10.042, 6.294, 8.001], [7.974, 10.657, 9.775]], "O": [[5.642, 4.418, 7.244], [8.365, 9.043, 2.514], [1.121, 8.997, 2.362], [9.935, 4.994, 8.306], [9.23, 0.816, 7.128], [4.508, 6.192, 0.273], [2.818, 4.726, 1.641], [4.493, 2.283, 8.073], [6.687, 1.534, 6.379], [4.121, 2.989, 5.296], [9.565, 1.906, 4.479], [2.444, 4.521, 6.612], [6.029, 5.086, 4.077], [5.828, 7.78, 9.239], [3.97, 0.432, 6.263], [3.138, 10.652, 9.768], [8.905, 0.267, 0.095], [9.631, 7.286, 8.89], [2.933, 4.899, 4.037], [2.222, 7.294, 5.401], [3.066, 2.302, 2.522], [5.669, 0.486, 0.86], [10.614, 8.125, 4.502], [1.38, 2.966, 4.824], [3.396, 6.599, 7.372], [2.029, 6.629, 2.695], [0.888, 0.833, 3.245], [10.527, 9.216, 6.976], [10.538, 6.638, 6.782], [7.532, 9.362, 9.648], [7.35, 2.608, 0.599], [4.454, 8.679, 0.671], [0.354, 9.179, 10.319], [9.498, 7.536, 0.861], [0.824, 0.646, 5.799], [8.463, 7.988, 5.925], [8.086, 6.347, 2.86], [5.88, 9.488, 4.856], [8.089, 3.753, 3.375], [2.814, 10.542, 1.656], [9.902, 2.8, 9.635], [6.429, 9.249, 7.504], [4.098, 8.502, 6.162], [6.586, 4.738, 1.397], [1.058, 0.458, 8.298], [4.63, 0.787, 3.647], [5.611, 3.786, 10.041], [8.14, 3.173, 7.755], [1.075, 6.623, 10.218], [8.015, 5.56, 5.972], [7.932, 4.579, 10.014], [6.77, 7.521, 1.0], [2.909, 9.295, 3.758], [7.451, 0.939, 8.942], [0.852, 1.126, 0.42], [9.798, 2.396, 1.909], [7.548, 1.204, 2.78], [3.511, 4.68, 8.726], [5.334, 2.623, 2.317], [6.29, 7.049, 6.018]], "Si": [[0.014, 0.135, 7.085], [8.79, 2.352, 3.134], [6.453, 1.687, 1.561], [5.729, 8.576, 6.22], [2.731, 3.804, 5.181], [4.889, 3.812, 8.563], [10.518, 7.606, 10.211], [8.971, 3.899, 8.956], [5.4, 7.503, 0.142], [7.852, 1.605, 7.5], [7.16, 4.993, 2.925], [8.149, 7.568, 1.795], [0.513, 1.635, 4.579], [10.126, 7.991, 5.999]], "Zn": [[3.162, 0.699, 7.979], [4.618, 4.38, 1.164], [7.184, 10.061, 3.591], [10.086, 9.545, 1.548], [2.598, 6.323, 0.469]]}}, "run_times": ["melt and quench on the learned potential PET-MAD-S 1.6 (with VASP's single points, to correct its pressure), 6 runs (97 to 102 atoms): 2,812 to 7,264 s each on 4 vCPUs (AMD EPYC, Intel Xeon).", "r²SCAN+rVV10 relaxation in VASP, 6 runs (97 to 102 atoms): 422 to 1,512 s each on 16 vCPUs (AMD EPYC, Intel Xeon).", "r²SCAN response to a field in VASP, 4 runs (97 to 102 atoms): 1,386 to 2,383 s each on 16 vCPUs (AMD EPYC).", "r²SCAN response to a field in VASP (again, by damped steps, as the Born charges had missed their sum rule) (102 atoms): 2,313 s on 16 vCPUs (AMD EPYC).", "r²SCAN+rVV10 force constants in VASP, 4 runs (97 to 102 atoms): 882 to 1,664 s each on 16 vCPUs (AMD EPYC, Intel Xeon).", "r²SCAN+rVV10 elastic constants in VASP, 6 runs (97 to 102 atoms): 1,958 to 2,982 s each on 16 vCPUs (AMD EPYC).", "HSE06 levels in VASP, 4 runs (97 to 102 atoms): 141 to 185 s each on 16 vCPUs (AMD EPYC, Intel Xeon).", "r²SCAN optical spectrum in VASP, 4 runs (97 to 102 atoms): 321 to 1,005 s each on 16 vCPUs (AMD EPYC, Intel Xeon)."]}